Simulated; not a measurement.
{"material": "amorphous SiO₂/largely crystalline HfO₂ with an oxide layer of 75% Nd and 25% Mo", "family": "dipole layers between amorphous silica and largely crystalline hafnia", "design": {"dopant": "Nd", "codopant": "Mo", "share": 25}, "added_cations_1e14_per_cm2": {"Mo": 1.81, "Nd": 5.44}, "method": "Learned potentials made this structure. NEP89 quenched the two films, and PET-MAD relaxed them, and then, with every mass set to 25 u, melted the middle of the stack at 5000 K, held it at 3200 K for 4.5 ps, cooled it to 1400 K in 9 ps and then to 100 K, and relaxed it. r²SCAN in our DFT code at 500 eV (PAW, Γ point, dipole correction) then relaxed it for up to 12 steps, towards 0.12 eV/Å. Atoms tagged 0 stayed where the potentials put them, and those tagged 2 moved as one body. The undoped stacks' and crystalline oxides' values were calculated beforehand in our DFT code, with the same PAW files. A threshold shift is the vacuum step of a blank, which is the same stack with a layer of HfO₂, less this stack's. The learned potential is poor for open 4f shells, so it melted La in place of Nd, and only the DFT relaxation tells the two apart. There Nd is trivalent, with its 4f electrons held in the core, so their levels are left out of the gap.", "check_against_measurements": "This method missed its check: for six elements, differences between mean shifts were 0.32 V off, where 0.25 was allowed and predicting no change gives 0.44. That supports a large change's direction, and not its size. The other quantities are unchecked. No measured shift was compared for Mo. No measured shift was compared for Nd.", "limits": "There is no silicon channel, gate metal or fixed charge, and the layer was put at the interface by hand. The potentials have no explicit long-range electrostatics. PET-MAD's energies favour large dipoles more than r²SCAN's do, so it probably exaggerates differences between layers. The slab's free faces can set its gap. The melt's height is fixed by an assumed volume for each oxide, which the added thickness mostly repeats.", "note": "This is one small glass. Its step scatters from glass to glass by 0.6 to 1.2 V, depending on the layer, so only the mean of many is a prediction. A state's shares are as our DFT code divides it among the atoms, and another division would give other shares.", "caution": "Some of these results are doubtful; see the notes after them.", "zero_of_the_shifts": "The blank only adds HfO₂ to HfO₂, which should shift nothing, yet its vacuum step lies 0.26 ± 0.05 V from that of the stack with no layer, for an unknown cause. So the zero of these shifts is unsure by about that much, and those from the blank were mostly more negative than the measured ones.", "threshold_shift_of_all_cells_V": {"mean": -0.444, "standard_error": 0.076, "cells": 126, "mean_from_the_stack_with_no_layer": -0.181}, "r2SCAN": {"vacuum_step_hafnia_less_silica_eV": 0.24, "slab_gap_eV": 2.204, "highest_filled_state_shares": {"O": 0.95, "Si": 0.0, "Hf": 0.05, "Nd": 0.0, "Mo": 0.0}, "lowest_empty_state_shares": {"O": 0.38, "Si": 0.01, "Hf": 0.0, "Nd": 0.03, "Mo": 0.58}, "threshold_shift_V": -1.915, "largest_force_left_eV_per_angstrom": 0.135, "dopants": {"Mo": {"effective_coordination_number": 4.36, "oxygen_bond_angstrom": 1.803, "share_of_its_oxygens_on_Si": 0.22, "share_of_its_oxygens_on_Hf": 0.33}, "Nd": {"effective_coordination_number": 5.48, "oxygen_bond_angstrom": 2.387, "share_of_its_oxygens_on_Si": 0.52, "share_of_its_oxygens_on_Hf": 0.52}}, "Si_O_Si_bridges": 40, "oxygens_on_one_Si": 15, "O_O_bonds": 0}, "structure_from_the_learned_potentials": {"cell_angstrom": [10.5, 10.5, 30.0], "elements": "O O O Si O O O Si Si Si O O O O Si O O O O O O O O O O Si Si O O O Si Si O Si O O Si O O O Si Si Si O Si O O Si O O O O O O O O Si O Si O O Si Si O Si O Si Si O Si O O O Hf O O Hf O O Hf O O O Hf O O Hf Hf Hf O O Hf Hf O O O Hf Hf O O O O O O O Hf O Hf Hf Hf O O O O O O O Hf O O Hf O O Hf O Hf O O O Hf Hf O Hf O O O O O O O O Hf Hf O Nd O Nd O O Nd Mo Nd Nd O O O O O O O O O O Mo O O Nd", "tags": "10011101101011011000001010011010111000100000101001110010001011000011011122122111111212222111221121222212211112121222111122112111111121211222212111111111111111111111111", "positions_angstrom": [[6.715, 9.14, 12.48], [8.244, 7.063, 5.268], [1.873, 1.411, 7.087], [4.956, 4.703, 12.091], [3.962, 6.023, 12.336], [2.381, 6.193, 10.242], [1.326, 9.439, 7.356], [7.037, 6.568, 10.598], [9.821, 2.608, 9.728], [7.905, 9.722, 8.564], [8.475, 6.984, 11.1], [9.821, 8.393, 6.546], [3.381, 4.982, 16.233], [1.264, 2.333, 13.353], [4.308, 3.884, 6.477], [2.166, 0.435, 11.899], [6.145, 2.498, 9.558], [9.495, 9.501, 8.893], [7.973, 9.884, 5.353], [5.726, 4.216, 5.753], [7.394, 2.097, 5.62], [3.8, 10.243, 7.582], [3.704, 2.585, 17.184], [7.485, 3.846, 7.67], [7.158, 5.78, 9.205], [7.238, 3.66, 6.057], [0.405, 1.994, 6.837], [0.499, 2.318, 10.805], [6.34, 5.532, 11.683], [1.698, 5.361, 7.823], [6.012, 9.277, 11.068], [2.68, 9.256, 8.204], [4.386, 3.902, 10.785], [2.939, 9.717, 11.197], [8.56, 1.736, 10.197], [7.784, 0.582, 7.683], [1.443, 4.853, 6.293], [3.001, 4.612, 5.782], [5.213, 4.044, 13.518], [8.394, 4.509, 5.278], [8.338, 4.94, 8.528], [3.43, 1.327, 7.477], [1.965, 6.646, 8.762], [0.536, 7.417, 8.82], [8.605, 7.513, 14.886], [4.382, 4.26, 8.081], [9.33, 4.199, 9.642], [0.031, 8.687, 7.949], [7.431, 8.528, 7.525], [2.316, 9.664, 9.712], [4.549, 9.948, 11.039], [3.072, 7.681, 15.933], [0.649, 3.451, 6.2], [0.347, 5.81, 5.49], [6.945, 10.212, 9.904], [4.195, 2.248, 6.39], [9.213, 5.822, 5.805], [9.158, 5.789, 7.432], [7.014, 1.508, 10.47], [9.852, 1.128, 5.956], [2.708, 8.273, 11.9], [0.806, 1.318, 12.113], [8.248, 0.815, 6.129], [3.086, 7.684, 8.144], [8.273, 8.459, 6.11], [10.147, 2.132, 8.232], [2.531, 6.652, 11.797], [4.676, 3.205, 9.342], [3.798, 1.894, 8.949], [2.555, 3.737, 16.98], [10.022, 0.485, 12.556], [5.991, 7.813, 10.358], [9.133, 1.066, 22.456], [5.21, 9.903, 23.157], [10.222, 5.489, 20.74], [3.936, 2.76, 24.354], [5.409, 6.224, 22.844], [7.454, 4.898, 19.69], [9.483, 7.988, 21.999], [0.816, 1.346, 19.374], [7.833, 2.084, 19.358], [9.682, 5.115, 18.331], [4.142, 10.329, 16.529], [2.829, 7.786, 24.101], [7.95, 7.585, 18.657], [1.041, 4.436, 22.661], [5.303, 2.69, 22.814], [7.763, 1.024, 23.992], [0.372, 6.433, 22.644], [1.796, 4.442, 18.221], [1.749, 6.975, 20.936], [8.416, 1.906, 17.356], [2.589, 4.439, 23.964], [3.39, 9.741, 24.549], [8.784, 3.768, 22.122], [7.185, 6.931, 21.812], [10.471, 2.634, 22.921], [9.479, 9.035, 18.934], [6.009, 8.172, 23.646], [6.858, 6.011, 24.341], [3.796, 4.344, 22.318], [6.324, 4.409, 22.437], [1.604, 0.367, 17.823], [8.723, 9.545, 23.954], [1.135, 8.381, 23.191], [3.476, 0.686, 18.461], [5.459, 2.569, 20.654], [3.475, 7.897, 20.339], [9.255, 3.812, 20.096], [7.984, 7.645, 23.516], [7.588, 3.792, 16.849], [9.132, 2.693, 24.474], [0.155, 2.591, 20.855], [1.458, 2.769, 24.526], [1.56, 6.195, 24.405], [1.113, 0.778, 22.986], [10.067, 2.522, 18.315], [6.64, 7.951, 20.216], [6.891, 1.259, 15.959], [5.043, 6.356, 20.676], [10.221, 9.874, 22.393], [3.863, 7.814, 22.443], [5.541, 9.402, 21.081], [6.581, 0.808, 20.287], [6.147, 0.08, 24.732], [4.368, 6.461, 17.372], [8.769, 10.318, 17.611], [5.35, 4.894, 18.155], [1.475, 3.15, 15.898], [5.592, 4.474, 20.127], [0.994, 6.025, 19.276], [5.598, 0.471, 18.63], [7.895, 4.337, 23.839], [10.097, 7.662, 14.293], [6.426, 0.962, 22.427], [10.425, 4.845, 14.843], [5.871, 6.99, 16.128], [6.657, 2.776, 24.322], [9.288, 6.07, 23.852], [3.813, 0.964, 22.478], [4.014, 6.052, 24.363], [7.94, 5.629, 17.729], [2.689, 1.16, 24.125], [2.88, 6.804, 18.673], [5.738, 7.282, 13.802], [5.238, 7.944, 18.653], [6.499, 9.433, 17.02], [7.832, 6.44, 13.939], [1.674, 9.95, 14.855], [0.824, 6.664, 15.954], [0.064, 3.044, 14.592], [5.523, 3.258, 15.81], [8.062, 0.459, 13.658], [4.339, 9.296, 13.972], [9.332, 3.262, 13.277], [7.86, 9.649, 20.118], [0.295, 7.632, 18.262], [6.659, 1.348, 11.984], [7.708, 8.868, 14.98], [1.357, 6.113, 12.698], [9.569, 1.865, 15.52], [8.859, 6.808, 16.328], [3.125, 9.653, 19.701], [3.199, 9.398, 15.311], [0.039, 10.122, 20.306], [2.638, 1.937, 19.686], [9.638, 5.653, 12.535]]}, "structure_after_r2SCAN": {"cell_angstrom": [10.5, 10.5, 30.0], "elements": "O O O Si O O O Si Si Si O O O O Si O O O O O O O O O O Si Si O O O Si Si O Si O O Si O O O Si Si Si O Si O O Si O O O O O O O O Si O Si O O Si Si O Si O Si Si O Si O O O Hf O O Hf O O Hf O O O Hf O O Hf Hf Hf O O Hf Hf O O O Hf Hf O O O O O O O Hf O Hf Hf Hf O O O O O O O Hf O O Hf O O Hf O Hf O O O Hf Hf O Hf O O O O O O O O Hf Hf O Nd O Nd O O Nd Mo Nd Nd O O O O O O O O O O Mo O O Nd", "tags": "10011101101011011000001010011010111000100000101001110010001011000011011122122111111212222111221121222212211112121222111122112111111121211222212111111111111111111111111", "positions_angstrom": [[6.533, 9.248, 12.466], [8.244, 7.063, 5.268], [1.873, 1.411, 7.087], [4.896, 4.748, 12.082], [3.823, 5.99, 12.415], [2.425, 6.171, 10.212], [1.326, 9.439, 7.356], [6.966, 6.632, 10.562], [9.833, 2.634, 9.724], [7.905, 9.722, 8.564], [8.378, 7.094, 11.079], [9.821, 8.393, 6.546], [3.618, 5.385, 16.019], [1.272, 2.49, 13.258], [4.308, 3.884, 6.477], [2.081, 0.424, 11.908], [6.137, 2.533, 9.538], [9.495, 9.501, 8.893], [7.973, 9.884, 5.353], [5.726, 4.216, 5.753], [7.394, 2.097, 5.62], [3.8, 10.243, 7.582], [3.665, 3.084, 17.114], [7.485, 3.846, 7.67], [7.156, 5.796, 9.195], [7.238, 3.66, 6.057], [0.405, 1.994, 6.837], [0.53, 2.31, 10.745], [6.205, 5.647, 11.635], [1.698, 5.361, 7.823], [5.944, 9.355, 11.003], [2.68, 9.256, 8.204], [4.346, 3.922, 10.777], [2.901, 9.759, 11.179], [8.561, 1.764, 10.167], [7.784, 0.582, 7.683], [1.443, 4.853, 6.293], [3.001, 4.612, 5.782], [5.218, 4.029, 13.458], [8.394, 4.509, 5.278], [8.338, 4.94, 8.528], [3.43, 1.327, 7.477], [1.965, 6.646, 8.762], [0.536, 7.417, 8.82], [8.302, 7.82, 14.863], [4.382, 4.26, 8.081], [9.338, 4.212, 9.611], [0.031, 8.687, 7.949], [7.431, 8.528, 7.525], [2.269, 9.677, 9.695], [4.494, 10.055, 10.943], [2.516, 8.102, 16.086], [0.649, 3.451, 6.2], [0.347, 5.81, 5.49], [6.942, 10.25, 9.888], [4.195, 2.248, 6.39], [9.213, 5.822, 5.805], [9.158, 5.789, 7.432], [7.023, 1.569, 10.458], [9.852, 1.128, 5.956], [2.801, 8.267, 11.827], [0.774, 1.399, 12.125], [8.248, 0.815, 6.129], [3.086, 7.684, 8.144], [8.273, 8.459, 6.11], [10.147, 2.132, 8.232], [2.455, 6.668, 11.759], [4.658, 3.216, 9.351], [3.798, 1.894, 8.949], [2.59, 4.253, 16.68], [9.949, 0.648, 12.585], [5.931, 7.891, 10.286], [9.025, 1.536, 22.388], [5.101, 10.372, 23.088], [10.147, 5.933, 20.681], [3.827, 3.23, 24.286], [5.3, 6.693, 22.776], [7.341, 5.211, 19.737], [9.369, 8.459, 21.913], [0.726, 1.74, 19.267], [7.822, 2.458, 19.296], [9.541, 5.485, 18.298], [4.033, 10.726, 16.41], [2.721, 8.255, 24.032], [7.811, 7.943, 18.67], [0.933, 4.906, 22.593], [5.194, 3.16, 22.746], [7.654, 1.493, 23.924], [0.263, 6.902, 22.576], [1.65, 5.137, 17.678], [1.615, 7.501, 20.871], [8.37, 2.263, 17.291], [2.48, 4.909, 23.895], [3.282, 10.21, 24.481], [8.698, 4.231, 22.06], [7.07, 7.407, 21.746], [10.362, 3.104, 22.853], [9.302, 9.425, 18.933], [5.9, 8.641, 23.577], [6.749, 6.48, 24.273], [3.687, 4.813, 22.25], [6.215, 4.878, 22.369], [1.542, 0.774, 17.702], [8.615, 10.014, 23.886], [1.026, 8.85, 23.123], [3.39, 1.167, 18.328], [5.37, 3.039, 20.562], [3.371, 8.434, 20.298], [9.174, 4.241, 20.072], [7.876, 8.114, 23.447], [7.441, 4.1, 16.829], [9.023, 3.163, 24.405], [0.076, 3.009, 20.758], [1.35, 3.239, 24.458], [1.451, 6.664, 24.337], [1.005, 1.247, 22.917], [10.045, 2.876, 18.119], [6.484, 8.411, 20.151], [6.858, 1.561, 15.782], [4.942, 6.851, 20.622], [10.112, 10.343, 22.324], [3.754, 8.283, 22.374], [5.374, 9.874, 20.996], [6.472, 1.278, 20.208], [6.038, 0.55, 24.663], [4.2, 6.994, 17.286], [8.635, 10.674, 17.562], [5.456, 5.608, 18.103], [1.628, 3.523, 15.578], [5.449, 4.962, 20.089], [0.929, 6.474, 19.25], [5.518, 0.971, 18.518], [7.787, 4.806, 23.771], [9.812, 7.812, 14.269], [6.318, 1.431, 22.359], [10.25, 5.057, 14.916], [5.366, 7.868, 15.914], [6.548, 3.245, 24.254], [9.179, 6.539, 23.783], [3.704, 1.433, 22.41], [3.906, 6.521, 24.295], [7.723, 5.93, 17.788], [2.58, 1.629, 24.056], [2.848, 7.165, 18.743], [5.347, 7.606, 13.664], [5.095, 8.466, 18.568], [6.318, 9.878, 16.92], [7.444, 6.779, 13.967], [1.478, 10.513, 14.872], [0.411, 6.89, 16.112], [0.073, 3.306, 14.467], [5.488, 3.47, 15.683], [8.0, 0.691, 13.696], [3.89, 9.478, 13.945], [9.442, 3.6, 13.074], [7.714, 10.092, 20.075], [0.136, 8.001, 18.25], [6.658, 1.438, 11.966], [7.629, 9.282, 14.976], [1.163, 6.26, 12.542], [9.53, 2.176, 15.383], [8.502, 7.134, 16.326], [2.993, 10.171, 19.626], [2.896, 9.752, 15.366], [-0.088, 10.545, 20.224], [2.515, 2.46, 19.496], [9.443, 5.972, 12.73]]}, "notes_on_the_results": {"known_limit": "Where our DFT code holds a lanthanide's 4f shell in the core, it uses pslibrary's PAW files with an added f projector. That projector was set by agreement with VASP, so a repeat in VASP isn't wholly independent. "}, "run_times": ["melt and quench of 2 cells with the learned potential PET-MAD, 64 runs (167 atoms): 3,159 to 6,174 s each on 4 vCPUs (AMD EPYC).", "r²SCAN relaxation in our DFT code, 128 runs (167 atoms): 173 to 892 s each on 16 vCPUs (AMD EPYC, Intel Xeon).", "HSE06 single point in our DFT code, 4 runs (167 atoms): 528 to 905 s each on 16 vCPUs (AMD EPYC)."]}